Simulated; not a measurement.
{"material": "ZrO2 with Ho on 18.8% of the cation sites and compensating vacancies on 4.69% of the O sites, stress-free", "wanted": "its permittivity, stiffness and piezoelectric constants", "series": ["ZrO2 with 6 X on cation sites and 3 anion vacancies, in a cell of 32 formula units, stress-free: the element X changes", "Fluorite oxides with 6 Ho on cation sites and 3 anion vacancies, in a cell of 32 formula units, stress-free: the host changes", "ZrO2 with 2n Ho on cation sites and n anion vacancies, in a cell of 32 formula units, stress-free: the number n changes"], "method": "Plane-wave PAW DFT in our DFT code, at 0 K, in a neutral periodic cell of 32 formula units, Zr26Ho6O61, with a smooth cutoff centred at 570 eV (510 in HSE06). Structures were searched with the learned potential PET-MAD, and relaxed on the forces of r²SCAN+rVV10. The cations are in one fixed quasi-random arrangement. Vacancies and guest anions are on the lowest sites that a search of each stress-free phase found. The search for the tetragonal phase leans against forms in which Hf and Zr lose their eighth bond, so such a form can lie lower. The cell's edges are relaxed and its angles held, but for the monoclinic one. The 4f shell of Ho is held in the core. Values in r²SCAN, PBEsol, LDA and HSE06 are each relaxed again in that functional, on its own lattice. Gaps are between the last filled and the first empty level on four k-points that include Γ, after a search for lower electronic states. Optical permittivities and Born charges are by perturbation theory, on k-points that our DFT code refines. The ions' harmonic response, the stiffness and the Berry phases are by finite differences on the k-point (¼, ¼, ¼), and in HSE06 on those four points.", "definitions": "Permittivities are relative and at fixed strain, stiffnesses are at fixed field, and piezoelectric constants are the proper ones. All are those of one domain, with no part from moving walls, hopping defects or a change of phase. Axes 1, 2 and 3 are x, y and z, which lie along or near each cell's a, b and c. In the polar phase a is the long axis, and c points along the polarisation as counted from the fluorite structure. The tetragonal phase has a cell like the fluorite's, and its fourfold axis is that of its largest shift, which is usually a. d33f is along c, with the plane across it clamped. A mean is a third of the trace. The effective polar frequency is that at which one vibration with all the Born charges' strength would give the ions' part of the permittivity. The shifts are means along axis 3, for a field or a strain along it, and linearity is tested only there. Coordinations are Hoppe's effective ones.", "known_errors": ["Mean errors of r²SCAN+rVV10 against measurements at room temperature, with marks that were set beforehand: monoclinic and polar fluorites' static permittivity, 17% on 4 values (mark 25%); bulk yttria-stabilised zirconia's static permittivity, 21% on 4 values (mark 20%) and 44% on 1 change with doping, which misses; doped tetragonal and cubic films' static permittivity, 41% on 6 values (mark 25%), which misses; yttria-stabilised zirconia's optical permittivity, 9% on 1 value (mark 10%).", "For HfO2 and its alloys alone, the sizes were off by these amounts: static permittivity −31 to +145% (8 values).", "For ZrO2 and its alloys alone, the sizes were off by these amounts: static permittivity −11 to +27% (6 values); optical permittivity +9% (1 value).", "Laboratories differ by up to about half on these permittivities. Stiffnesses, piezoelectric constants, strained films and uncompensated vacancies weren't checked against measurements.", "Against denser k-meshes, in one or two doped cells, the semilocal permittivities, stiffnesses and e33 moved by 0.2% at most, and the shears' e by under 2%, but the one k-point splits tetragonal HfO2's two equal principal values by up to 6%.", "In 16 polar cells VASP, along our DFT code's patterns of shifts, differed on average by 2.9% in the ions' part of ε33, 3.7% in e33 and 0.6% in C33.", "In 3 doped hafnias, the standard deviation between two or three quasi-random arrangements was 0 to 2% in the monoclinic phase's mean static permittivity, 1 to 5% in the polar one's, 18 to 39% in the tetragonal one's and 7 to 43% in e33.", "In 5 doped zirconias, the standard deviation between two or three quasi-random arrangements was 0 to 1% in the monoclinic phase's mean static permittivity, 1 to 10% in the polar one's, 2 to 7% in the tetragonal one's and 3 to 32% in e33."], "doubts": ["Some of these results are doubtful; see the notes after them."], "phases": {"polar orthorhombic (Pca2₁)": {"mean_static_permittivity": {"r²SCAN+rVV10": 29.0, "r²SCAN": 28.8, "PBEsol": 30.1, "HSE06": 27.3}, "static_permittivity_11_22_33": {"r²SCAN+rVV10": [22.7, 26.5, 37.9], "r²SCAN": [23.0, 27.2, 36.0], "PBEsol": [23.9, 28.3, 38.2], "HSE06": [22.4, 26.1, 33.3]}, "mean_optical_permittivity": {"r²SCAN+rVV10": 4.82, "r²SCAN": 4.8, "PBEsol": 5.24, "HSE06": 4.47}, "e33_C_per_m2": {"r²SCAN+rVV10": -0.09, "r²SCAN": -0.01, "PBEsol": 0.0, "HSE06": 0.05}, "e31_C_per_m2": {"r²SCAN+rVV10": 1.01, "r²SCAN": 0.48, "PBEsol": 1.05, "HSE06": 0.32}, "e32_C_per_m2": {"r²SCAN+rVV10": -0.25, "r²SCAN": -0.31, "PBEsol": -0.11, "HSE06": -0.26}, "e15_C_per_m2": {"r²SCAN+rVV10": 0.25, "r²SCAN": 0.21, "PBEsol": 0.26, "HSE06": 0.18}, "e24_C_per_m2": {"r²SCAN+rVV10": 0.84, "r²SCAN": 0.81, "PBEsol": 0.87, "HSE06": 0.74}, "d33_pm_per_V": {"r²SCAN+rVV10": -0.8, "r²SCAN": -0.1, "PBEsol": -0.7, "HSE06": 0.2}, "d31_pm_per_V": {"r²SCAN+rVV10": 5.2, "r²SCAN": 2.8, "PBEsol": 5.0, "HSE06": 2.0}, "d32_pm_per_V": {"r²SCAN+rVV10": -2.1, "r²SCAN": -1.7, "PBEsol": -1.6, "HSE06": -1.4}, "d15_pm_per_V": {"r²SCAN+rVV10": 5.3, "r²SCAN": 4.6, "PBEsol": 5.6, "HSE06": 4.0}, "d24_pm_per_V": {"r²SCAN+rVV10": 13.9, "r²SCAN": 13.5, "PBEsol": 15.3, "HSE06": 12.0}, "d33f_pm_per_V": {"r²SCAN+rVV10": -0.22, "r²SCAN": 0.0, "PBEsol": -0.03, "HSE06": 0.15}, "C11_C22_C33_GPa": {"r²SCAN+rVV10": [308, 380, 381], "r²SCAN": [299, 372, 375], "PBEsol": [298, 365, 368], "HSE06": [298, 377, 381]}, "C23_C13_C12_GPa": {"r²SCAN+rVV10": [132, 103, 127], "r²SCAN": [127, 96, 120], "PBEsol": [128, 102, 122], "HSE06": [126, 92, 117]}, "C44_C55_C66_GPa": {"r²SCAN+rVV10": [64, 55, 74], "r²SCAN": [63, 53, 73], "PBEsol": [60, 53, 71], "HSE06": [66, 53, 74]}, "Hill_bulk_and_shear_moduli_GPa": {"r²SCAN+rVV10": [197, 81], "r²SCAN": [190, 80], "PBEsol": [191, 77], "HSE06": [189, 81]}, "gap_eV": {"r²SCAN+rVV10": 3.9, "r²SCAN": 3.94, "PBEsol": 3.49, "HSE06": 5.03}, "lattice_constants_A": {"r²SCAN+rVV10": [5.24, 5.128, 5.163], "r²SCAN": [5.259, 5.139, 5.175], "PBEsol": [5.227, 5.115, 5.151], "HSE06": [5.247, 5.126, 5.162]}, "no_value": {"LDA": "It relaxed to a structure nearer to the tetragonal phase. It ended 0.22 Å rms from the pure tetragonal phase, with 1 atom over 0.7 Å from its sites, and 13% of the way to the polar phase."}, "what_explains_them_in_r²SCAN+rVV10": {"volume_per_cation_site_A3": 34.69, "density_g_per_cm3": 6.489, "by_element": {"Ho": {"coordination": 6.5, "bond_A": 2.278, "bader_charge_e": 2.19, "mean_born_charge_e": 3.92, "shift_against_O_pm_per_MV_per_cm": 1.83, "shift_against_O_pm_per_percent_of_strain": -0.63}, "Zr": {"coordination": 6.5, "bond_A": 2.143, "bader_charge_e": 2.68, "mean_born_charge_e": 5.29, "shift_against_O_pm_per_MV_per_cm": 1.69, "shift_against_O_pm_per_percent_of_strain": -0.16}, "O": {"coordination": 3.4, "bond_A": 2.161, "bader_charge_e": -1.36, "mean_born_charge_e": -2.64}}, "largest_shear_stress_that_the_held_shape_leaves_GPa": 0.6, "anions'_mean_polar_shift_A": 0.179, "vacancies'_and_guest_anions'_sites": [{"what": "anion vacancy", "bonded_sites": ["Ho", "Ho", "Zr"], "nearest_dopant_A": 2.1, "nearest_vacancy_A": 2.9}, {"what": "anion vacancy", "bonded_sites": ["Ho", "Ho", "Zr"], "nearest_dopant_A": 2.1, "nearest_vacancy_A": 2.9}, {"what": "anion vacancy", "bonded_sites": ["Zr", "Zr", "Zr"], "nearest_dopant_A": 4.3, "nearest_vacancy_A": 5.1}], "effective_polar_frequency_per_cm": 261, "ions'_part_of_the_permittivity_33": {"linear": 33.0, "between fields of ±1 MV/cm": 36.2}, "with_the_ions_clamped": {"e33_C_per_m2": 0.41, "C33_GPa": 422}, "ions'_part_of_e33_C_per_m2": {"linear": -0.5, "between strains of ±0.5%": -0.51}}}, "tetragonal (P4₂/nmc)": {"mean_static_permittivity": {"r²SCAN+rVV10": 32.7, "r²SCAN": 33.0, "PBEsol": 35.3, "LDA": 30.9, "HSE06": 31.2}, "static_permittivity's_principal_values": {"r²SCAN+rVV10": [30.4, 33.4, 34.4], "r²SCAN": [29.7, 32.5, 36.7], "PBEsol": [33.0, 35.4, 37.4], "LDA": [28.6, 30.0, 34.1], "HSE06": [28.4, 31.8, 33.3]}, "mean_optical_permittivity": {"r²SCAN+rVV10": 4.89, "r²SCAN": 4.86, "PBEsol": 5.32, "LDA": 5.32, "HSE06": 4.53}, "Hill_bulk_and_shear_moduli_GPa": {"r²SCAN+rVV10": [190, 70]}, "gap_eV": {"r²SCAN+rVV10": 4.27, "r²SCAN": 4.28, "PBEsol": 3.76, "LDA": 3.73, "HSE06": 5.43}, "lattice_constants_A": {"r²SCAN+rVV10": [5.146, 5.14, 5.143], "r²SCAN": [5.164, 5.157, 5.159], "PBEsol": [5.131, 5.125, 5.129], "LDA": [5.085, 5.081, 5.085], "HSE06": [5.15, 5.143, 5.146]}, "share_of_Hf_and_Zr_with_eight_bonds_of_those_that_vacancies_allow": {"r²SCAN+rVV10": 0.8, "r²SCAN": 0.49, "PBEsol": 0.74, "LDA": 0.74, "HSE06": 0.43}, "note": "In r²SCAN+rVV10 it's nearer to the cubic phase than to the tetragonal one.", "what_explains_them_in_r²SCAN+rVV10": {"volume_per_cation_site_A3": 34.01, "density_g_per_cm3": 6.618, "by_element": {"Ho": {"coordination": 7.8, "bond_A": 2.323, "bader_charge_e": 2.22, "mean_born_charge_e": 3.98, "shift_against_O_pm_per_MV_per_cm": 1.05}, "Zr": {"coordination": 6.8, "bond_A": 2.157, "bader_charge_e": 2.69, "mean_born_charge_e": 5.36, "shift_against_O_pm_per_MV_per_cm": 1.11}, "O": {"coordination": 3.6, "bond_A": 2.181, "bader_charge_e": -1.36, "mean_born_charge_e": -2.68}}, "largest_shear_stress_that_the_held_shape_leaves_GPa": 0.4, "anions'_mean_tetragonal_shift_along_a_b_c_A": [0.08, 0.09, 0.07], "vacancies'_and_guest_anions'_sites": [{"what": "anion vacancy", "bonded_sites": ["Zr", "Zr", "Zr", "Zr"], "nearest_dopant_A": 4.3, "nearest_vacancy_A": 5.8}, {"what": "anion vacancy", "bonded_sites": ["Zr", "Zr", "Zr", "Zr"], "nearest_dopant_A": 4.3, "nearest_vacancy_A": 5.7}, {"what": "anion vacancy", "bonded_sites": ["Zr", "Zr", "Zr", "Zr"], "nearest_dopant_A": 4.3, "nearest_vacancy_A": 5.7}], "effective_polar_frequency_per_cm": 246, "ions'_part_of_the_permittivity_33": {"linear": 28.0, "between fields of ±1 MV/cm": 28.2}}}, "monoclinic (P2₁/c)": {"mean_static_permittivity": {"r²SCAN+rVV10": 18.7, "r²SCAN": 19.1, "PBEsol": 19.5, "LDA": 18.4, "HSE06": 18.5}, "static_permittivity's_principal_values": {"r²SCAN+rVV10": [16.5, 19.2, 20.4], "r²SCAN": [16.9, 19.7, 20.8], "PBEsol": [17.3, 20.0, 21.3], "LDA": [16.4, 18.8, 20.1], "HSE06": [16.5, 19.0, 20.1]}, "mean_optical_permittivity": {"r²SCAN+rVV10": 4.65, "r²SCAN": 4.61, "PBEsol": 5.03, "LDA": 5.03, "HSE06": 4.3}, "Hill_bulk_and_shear_moduli_GPa": {"r²SCAN+rVV10": [174, 82]}, "gap_eV": {"r²SCAN+rVV10": 4.03, "r²SCAN": 4.07, "PBEsol": 3.58, "LDA": 3.54, "HSE06": 5.21}, "lattice_constants_A": {"r²SCAN+rVV10": [5.34, 5.202, 5.236], "r²SCAN": [5.364, 5.22, 5.245], "PBEsol": [5.334, 5.197, 5.226], "LDA": [5.282, 5.155, 5.187], "HSE06": [5.356, 5.217, 5.229]}, "what_explains_them_in_r²SCAN+rVV10": {"angles_deg": [90.0, 90.0, 98.5], "volume_per_cation_site_A3": 35.97, "density_g_per_cm3": 6.258, "by_element": {"Ho": {"coordination": 6.6, "bond_A": 2.28, "bader_charge_e": 2.2, "mean_born_charge_e": 3.9, "shift_against_O_pm_per_MV_per_cm": 0.59}, "Zr": {"coordination": 6.4, "bond_A": 2.131, "bader_charge_e": 2.67, "mean_born_charge_e": 5.2, "shift_against_O_pm_per_MV_per_cm": 0.58}, "O": {"coordination": 3.3, "bond_A": 2.151, "bader_charge_e": -1.35, "mean_born_charge_e": -2.6}}, "largest_shear_stress_that_the_held_shape_leaves_GPa": 0.9, "vacancies'_and_guest_anions'_sites": [{"what": "anion vacancy", "bonded_sites": ["Ho", "Ho", "Zr"], "nearest_dopant_A": 2.1, "nearest_vacancy_A": 5.6}, {"what": "anion vacancy", "bonded_sites": ["Zr", "Zr", "Zr"], "nearest_dopant_A": 3.8, "nearest_vacancy_A": 5.2}, {"what": "anion vacancy", "bonded_sites": ["Zr", "Zr", "Zr"], "nearest_dopant_A": 3.6, "nearest_vacancy_A": 5.2}], "effective_polar_frequency_per_cm": 336, "ions'_part_of_the_permittivity_33": {"linear": 14.5, "between fields of ±1 MV/cm": 14.5}}}}, "changes": {"from": "ZrO2, stress-free", "the polar phase's mean static permittivity": {"r²SCAN+rVV10": 4.0, "r²SCAN": 3.0, "PBEsol": 3.7, "HSE06": 2.5, "methods_agree_on_the_sign": "yes"}, "the polar phase's e33, in C/m²": {"r²SCAN+rVV10": 1.57, "r²SCAN": 1.47, "PBEsol": 1.56, "HSE06": 1.46, "methods_agree_on_the_sign": "yes"}, "the polar phase's d33 with its plane clamped, in pm/V": {"r²SCAN+rVV10": 4.21, "r²SCAN": 3.9, "PBEsol": 4.26, "HSE06": 3.71, "methods_agree_on_the_sign": "yes"}, "the tetragonal phase's mean static permittivity": {"r²SCAN+rVV10": -16.0, "r²SCAN": -23.8, "PBEsol": -16.2, "LDA": -9.3, "HSE06": -21.1, "methods_agree_on_the_sign": "yes"}, "the monoclinic phase's mean static permittivity": {"r²SCAN+rVV10": -1.1, "r²SCAN": -1.0, "PBEsol": -1.1, "LDA": -1.1, "HSE06": -0.7, "methods_agree_on_the_sign": "yes"}}, "r²SCAN+rVV10_structure_of_the_polar_phase": {"cell_A": [[10.481, 0.0, 0.0], [0.0, 10.257, 0.0], [0.0, 0.0, 10.325]], "fractional_positions": {"Ho": "0.9876 0.0039 0.9976; 0.7670 0.4690 0.7539; 0.4828 0.7712 0.7388; 0.4925 0.4864 0.4819; 0.4935 0.2445 0.2451; 0.2708 0.4921 0.7457", "Zr": "0.9925 0.9946 0.5118; 0.0153 0.7494 0.7552; 0.0186 0.7612 0.2553; 0.9822 0.4927 0.0065; 0.9828 0.4881 0.5069; 0.0223 0.2565 0.7585; 0.0075 0.2577 0.2510; 0.7598 0.9889 0.7451; 0.7693 0.9955 0.2554; 0.7455 0.7701 0.0141; 0.7640 0.7504 0.4847; 0.7563 0.4867 0.2564; 0.7325 0.2576 0.0074; 0.7329 0.2488 0.4987; 0.4902 0.9921 0.9929; 0.5139 0.9893 0.4828; 0.5125 0.7560 0.2402; 0.4888 0.4908 0.0001; 0.5129 0.2525 0.7560; 0.2444 0.9943 0.7592; 0.2638 0.9953 0.2572; 0.2306 0.7614 0.0031; 0.2401 0.7650 0.5013; 0.2589 0.5047 0.2406; 0.2352 0.2678 0.0104; 0.2334 0.2658 0.4857", "O": "0.8561 0.8530 0.8693; 0.8961 0.8530 0.6212; 0.8777 0.8679 0.3751; 0.8825 0.8570 0.1314; 0.9165 0.5995 0.8443; 0.8170 0.5927 0.5866; 0.9147 0.6124 0.3467; 0.8186 0.5992 0.0882; 0.8767 0.3407 0.8862; 0.8885 0.3433 0.6255; 0.8599 0.3638 0.3808; 0.8808 0.3669 0.1326; 0.9259 0.0888 0.8049; 0.8236 0.0844 0.5746; 0.9189 0.1076 0.3473; 0.8243 0.1097 0.1025; 0.6141 0.8764 0.8752; 0.6412 0.8469 0.6122; 0.6284 0.8705 0.3648; 0.6392 0.8994 0.1238; 0.6564 0.6266 0.3656; 0.5796 0.6592 0.0739; 0.6174 0.3790 0.8812; 0.6314 0.3713 0.6206; 0.6219 0.3665 0.3678; 0.6320 0.3955 0.1234; 0.6785 0.1419 0.8402; 0.5802 0.1234 0.6063; 0.6500 0.1173 0.3569; 0.5746 0.1492 0.0716; 0.3514 0.8652 0.8763; 0.3742 0.9172 0.6126; 0.3748 0.8572 0.3677; 0.3893 0.8656 0.1210; 0.4759 0.5815 0.8218; 0.3656 0.6384 0.5872; 0.4236 0.5987 0.3039; 0.3235 0.6019 0.0652; 0.3708 0.3516 0.8775; 0.3801 0.3274 0.6161; 0.3499 0.3761 0.3683; 0.3747 0.3713 0.1209; 0.4179 0.0926 0.8276; 0.3892 0.1119 0.3931; 0.3334 0.1106 0.1084; 0.1112 0.8871 0.8723; 0.1365 0.8777 0.6306; 0.1198 0.8977 0.3821; 0.1395 0.8926 0.1339; 0.1780 0.6587 0.8370; 0.0846 0.6411 0.5866; 0.1770 0.6601 0.3372; 0.0715 0.6549 0.0907; 0.1151 0.3915 0.8795; 0.1294 0.3816 0.6193; 0.1067 0.3935 0.3746; 0.1293 0.4014 0.1262; 0.1706 0.1487 0.8545; 0.1213 0.1273 0.6018; 0.1639 0.1545 0.3322; 0.0777 0.1681 0.0911"}}, "notes_on_the_results": {"doubts": ["In every method the polar cell lies 37% of the way from the pure phase to the tetragonal phase, so its piezoelectric constants can be far from an undistorted one's.", "Of two searches for the stress-free polar phase, before any neutral vacancy was added, the less distorted cell was kept, which lay 37% of the way to another phase or variant. The other, at 41%, was 8 meV per formula unit lower in r²SCAN+rVV10.", "In r²SCAN, PBEsol, LDA and HSE06 the tetragonal cell has distorted with the cell's own period, and only 43 to 74% of the Hf and Zr that could have eight bonds keep them. That can halve its permittivity."]}, "run_times": ["one phase's search with PET-MAD, and its r²SCAN+rVV10 relaxations in our DFT code, 6 runs (93 atoms): 1,259 to 8,553 s each on 8 vCPUs (Intel Xeon).", "r²SCAN+rVV10 relaxations and responses to fields and strains, for 3 phases, in our DFT code (93 atoms): 4,274 s on 16 vCPUs (AMD EPYC 9755).", "the phases relaxed again in r²SCAN, in our DFT code, with steps from PET-MAD (93 atoms): 233 s on 8 vCPUs (Intel Xeon).", "r²SCAN relaxations and responses to fields and strains, for 3 phases, in our DFT code (93 atoms): 2,318 s on 16 vCPUs (AMD EPYC 9755).", "the phases relaxed again in PBEsol, in our DFT code, with steps from PET-MAD (93 atoms): 210 s on 8 vCPUs (Intel Xeon).", "PBEsol relaxations and responses to fields and strains, for 3 phases, in our DFT code (93 atoms): 1,853 s on 16 vCPUs (Intel Xeon).", "the phases relaxed again in LDA, in our DFT code, with steps from PET-MAD (93 atoms): 394 s on 8 vCPUs (Intel Xeon).", "LDA relaxations and responses to fields and strains, for 2 phases, in our DFT code (93 atoms): 724 s on 16 vCPUs (AMD EPYC 9755).", "HSE06 relaxations and responses to fields and strains, for 3 phases, in our DFT code (93 atoms): 375 s on one H100."]}